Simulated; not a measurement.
{"formula": "Sc2O2S", "space_group": "P6_3/mmc", "property": "point defect", "of": {"defect": "S on O's site"}, "method": {"name": "r²SCAN supercell at one k-point, searched from several starting structures in PBEsol, relaxed in VASP, given its energies by single points in our DFT code, corrected for its size, and set against HSE06's band edges", "program": "VASP 6.6.1 for the supercells' structures, with our DFT code for their energies, our DFT code for the band edges and the permittivity, and pydefect 0.10.1 for the correction", "known_error": "This sort of defect wasn't checked systematically, but donors' levels deeper than 0.1 eV were 0.4 eV from measured ones on average, and anion vacancies' 0.6 eV, and localised holes were up to 0.8 eV too deep; formation energies were 0.5 eV off for Schottky and Frenkel pairs, nearly all in halides, and a like calculation of neutral oxygen vacancies was 0.8 eV off. All those tests but the oxygen vacancies' had VASP's energies for the supercells, and not our DFT code's. The cells weren't relaxed again in our DFT code, which would usually change the energies only slightly."}, "notes": ["Charges from +2 to −2 were calculated, in a supercell of 90 atoms whose images lie 10.6 Å apart. There, at one mean-value k-point, away from Γ, VASP relaxed 16 defect structures with PBEsol, and then, with r²SCAN, the best at each charge that the defect held. A relaxation stops, often at its first step in the second functional, once it is predicted to gain under 4 meV more in the first or 8 meV in the second, and that gain is counted. One that runs out of steps may have up to 50 meV left. The size correction (after Kumagai and Oba) uses a static permittivity of 15.2 to 19.6 by axis.", "O₂ is taken as no richer than at 1000 K and 1 bar, and all else is at 0 K.", "The remaining notes are on the crystal's structure and ground state.", "The gap in r²SCAN is typically 20 to 30% too narrow, by our tests."], "caution": "Some of these results are doubtful; see the notes after them.", "structure": {"cell": {"a": 3.528, "c": 12.543}, "sites": [["Sc", "4f", "1/3", "2/3", 0.1065], ["O", "4f", "1/3", "2/3", 0.5652], ["S", "2b", 0, 0, 0.25]], "relaxed_in": "r²SCAN", "starting_structure": "a measured one from the Crystallography Open Database"}, "values": {"host_band_gap_eV": 3.18, "stable_charges": [1, 0], "transition_levels": [{"charges": "+1/0", "above_valence_band_eV": 0.12, "below_conduction_band_eV": 3.06}], "formation_energy_with_fermi_level_at_valence_band_top_eV": {"+2": 2.45, "+1": 2.06, "0": 2.18}, "formation_energy_with_fermi_level_in_mid_gap_eV": 2.18, "growth_for_these_energies": {"favours_the_defect": "most", "chemical_potentials_from_elements_at_0_K_eV": {"S": 0.0, "O": -2.85}, "in_equilibrium_with": ["solid Sc₂S₃ from the Materials Project"]}, "opposite_growth": {"chemical_potentials_from_elements_at_0_K_eV": {"S": 0.0, "O": -2.6}, "in_equilibrium_with": ["solid Sc₂O₃ from the Materials Project"], "adds_to_formation_energy_eV": 0.25}, "unpaired_electrons": {"+1": 1, "0": 0}}, "ground_state": {"method": "r²SCAN", "program": "our DFT code", "energy_above_hull_meV_per_atom": 0, "magnetic_order": "none"}, "notes_on_the_results": {"notes": ["Aligned by the mean electrostatic potential, HSE06's valence-band top lies 0.35 eV below r²SCAN's, and its conduction-band bottom 0.47 eV above r²SCAN's, whose gap is 2.36 eV with the supercell's settings. Unless it is said below, a deep level stays put while those edges move, so its depth changes by that edge's shift.", "The formation energies and levels are from single points in our DFT code with r²SCAN, at the same k-point, on the structures that VASP relaxed: the perfect cell's and the defect's at charges of +2 and 0, and also as the trapped hole distorts it. The elements' energies are our DFT code's too, as the chemical potentials are. The structures, the spins and the orbitals that decide which states count are VASP's. So are r²SCAN's own gap and band edges above.", "At the level (+1/0) the hole is localised on a pair of S that were 3.10 Å apart. Its energy is taken from the orbital that it empties, in the distorted cell with that orbital filled, since r²SCAN would spread it out, and moves with the valence-band top from r²SCAN to HSE06. In our tests holes that spread this far over their neighbours came out 0.2 to 0.3 eV too deep in a cell of the usual size.", "At a charge of 0, it has 4 Sc at 2.35 to 2.41 Å and 3 O at 2.74 Å, where O had 4 Sc at 2.10 to 2.15 Å and 3 O at 2.61 Å. At a charge of +1 the defect has the localised hole. It is shared by two S, which close from 3.10 to 2.78 Å and hold 27% of its orbital each.", "At a charge of +2 it or the atoms near it can rearrange, but the best such structure that was found misses being stable by 0.39 eV where it comes nearest: it has 1 O at 1.77 Å, where O had 4 Sc at 2.10 to 2.15 Å (of which 4 Sc are now 2.32 to 2.53 Å away).", "These further numbers aren't settled. The distortion that traps the hole costs 0.68 eV, so that its light would peak at 2.38 eV.", "At a charge of +1 the hole is no deeper than so loose a carrier can come out too deep, so it may not be localised at all. An electron that might trap itself beside it wasn't sought. Only the nearest neighbours are listed, so longer bonds may be left out. HSE06 often makes so wide a gap too narrow, by a few tenths of an eV or, in the widest, by over 2 eV, so levels may lie further from one edge or both than is given, and one just inside the true gap may be missed. The edges' error also passes into the formation energies of charged states, and of those with a shallow or localised carrier."]}, "run_times": {"this_property": ["Our DFT code, r²SCAN single point, 5 runs: from 7 s (10 atoms, 98 k-points) to 30 s (90 atoms, 1 k-point) on 4 vCPUs, summing to 2.0 min.", "Our DFT code, HSE06 single point with band energies (10 atoms, 98 k-points, bands at 1 k-point): 37 s on 16 vCPUs (AMD EPYC).", "Our DFT code, r²SCAN single point with band energies, 2 runs (10 atoms, 192 k-points): 7 s (bands at 4 k-points) and 7 s (bands at 19 k-points) on 4 vCPUs.", "Our DFT code, r²SCAN DFPT Γ-point phonons, permittivity and Born charges with their ground state (10 atoms, 98 k-points, further k-points of its own for the field's response): 21 s on 16 vCPUs (AMD EPYC).", "pydefect, finite-size charge corrections, 20 runs: 2 to 6 s each on 4 vCPUs, summing to 55 s.", "Its runs, timed or not, include those on the perfect crystal, and any on an element, but not those behind its hull of competing phases."]}}